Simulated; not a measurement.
{"formula": "MnTeO4", "space_group": "P2_1/c", "property": "band gap and magnetic moments under pressure", "method": {"name": "r²SCAN+U (U = 1.7 eV on Mn), from cells of slightly less and more volume with the shape and atoms relaxed, at 0 K", "program": "dft", "known_error": "In our tests of r²SCAN on nine mostly stiff crystals without moments, the gap's dE/d ln V was on average 1.0 eV from the measured one and its dE/dP 7 meV per GPa, though a soft crystal's error per GPa can be many times that, and those tests say nothing of a magnet's slopes."}, "notes": ["The slopes leave out spin–orbit coupling, which can change them.", "The remaining notes are on the crystal's structure and ground state.", "In our tests on oxides of divalent Mn or Ni, the gap in r²SCAN with a U was mostly too narrow, by up to 1.8 eV.", "r²SCAN+U can choose the wrong magnetic order, or give one to a crystal that really has none."], "caution": "Some of these results are doubtful; see the notes after them.", "values": {"gap_slope_with_pressure_meV_per_GPa": null, "gap_slope_with_log_volume_eV": null, "least_direct_gap_slope_with_log_volume_eV": 1.32, "log_moment_slope_with_log_volume": 0.09, "hydrostatic_bulk_modulus_GPa": 141}, "structure": {"cell": {"a": 5.724, "b": 4.765, "c": 5.584, "beta": 110.88}, "sites": [["Mn", "2a", 0, 0, 0], ["Te", "2d", 0.5, 0, 0.5], ["O", "4e", 0.1863, 0.1706, 0.3762], ["O", "4e", 0.3619, 0.7283, 0.6836]], "relaxed_in": "r²SCAN+U (U = 1.7 eV on Mn)", "starting_structure": "a calculated one from the Alexandria database"}, "ground_state": {"method": "r²SCAN+U", "program": "dft", "energy_above_hull_meV_per_atom": 26, "band_gap_eV": 0.72, "band_gap_with_spin_orbit_eV": 0.73, "magnetic_order": "antiferromagnetic"}, "notes_on_the_results": {"notes": ["With 2% less and more volume (steps of 0.02 in ln V), and the shape and atoms relaxed, in the same magnetic order, the pressure changes by +2.95 and −2.70 GPa, which is a bulk modulus of 141 GPa. Each 1% of volume changes a by 0.44%, b by 0.40% and c by 0.25%, and the angles too.", "The r²SCAN+U gap changes by −29 meV when squeezed and by +21 meV when stretched. Those make no single slope, as the top of the valence bands moves to another k-point when stretched. The squeezed side alone gives a dE/d ln V of 1.44 eV and the stretched side 1.03, and neither counts as a result.", "The least direct gap changes by −29 meV when squeezed and by +24 meV when stretched, so its dE/d ln V is 1.32 eV and its dE/dP is −9.3 meV per GPa.", "The integral of the spin density's size, which is 0.81 μB per atom, changes by −0.19% when squeezed and by +0.18% when stretched, so d ln m/d ln V is 0.09.", "The remaining notes are on the crystal's structure and ground state.", "Learned potentials relaxed some other structures of this formula and put them higher, and DFT didn't calculate them, so one may still be lower."]}, "run_times": {"this_property": ["r²SCAN+U relaxation in a fixed cell, 9 runs (24 atoms, 144 k-points, spin-polarised): from 23 s (2 steps) to 85 s (5 steps) on 16 vCPUs, summing to 6.3 min.", "r²SCAN+U single point with band energies, 3 runs (24 atoms, 144 k-points, spin-polarised): from 28 s (bands at 26 k-points) to 65 s (bands at 44 k-points) on 16 vCPUs, summing to 2.0 min.", "Together these used 2.2 vCPU-hours."]}}